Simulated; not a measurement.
{"formula": "Ba2GeTe2Se2", "space_group": "P2_1/m", "property": "point defect", "of": {"defect": "interstitial H"}, "method": {"name": "HSE06 supercell at one k-point, with the atoms held where r²SCAN+rVV10 left them after a search in PBEsol, and corrected for its size", "program": "VASP 6.6.1, with our DFT code for the band gap and the permittivities, and pydefect 0.10.1 for the correction"}, "notes": ["Charges from +1 to −1 were calculated, in a supercell of 56 atoms whose images lie 12.3 Å apart. There, at one mean-value k-point, away from Γ, VASP relaxed eleven defect structures with PBEsol, and then, with r²SCAN+rVV10, the best at each charge that the defect held. A relaxation stops, often at its first step in the second functional, once it is predicted to gain under 4 meV more in the first or 8 meV in the second, and that gain is counted. One that runs out of steps may have up to 50 meV left. The size correction (after Kumagai and Oba) uses a static permittivity of 11.3 to 14.1 by axis.", "Only its likeliest places were calculated, so a lower one may have been missed. Only the nearest neighbours are listed, so longer bonds may be left out.", "The remaining notes are on the crystal's structure and ground state.", "Without spin–orbit coupling, a narrow gap in r²SCAN+rVV10 of a compound of Sb, Te, Hg or Tl can be too wide as well as too narrow.", "With spin–orbit coupling a gap in r²SCAN+rVV10 is usually too narrow, so it needn't be nearer the real one than the gap without."], "caution": "Some of these results are doubtful; see the notes after them.", "structure": {"cell": {"a": 7.429, "b": 7.211, "c": 9.296, "beta": 108.36}, "sites": [["Ba", "2e", 0.219, 0.25, 0.0546], ["Ba", "2e", 0.2292, 0.25, 0.5568], ["Ge", "2e", 0.7856, 0.25, 0.1989], ["Te", "2e", 0.6062, 0.25, 0.3955], ["Te", "2e", 0.6144, 0.25, 0.9112], ["Se", "4f", 0.0039, 0.0041, 0.7458]], "relaxed_in": "r²SCAN+rVV10", "starting_structure": "a calculated one from the Materials Project"}, "values": {"host_band_gap_eV": 1.55, "stable_charges": null, "transition_levels": [{"charges": "+1/-1", "above_valence_band_eV": null, "below_conduction_band_eV": null}]}, "ground_state": {"method": "r²SCAN+rVV10", "program": "our DFT code", "energy_above_hull_meV_per_atom": 0, "magnetic_order": "none"}, "notes_on_the_results": {"notes": ["VASP then ran HSE06 on four of the defect's structures and on the perfect cell, with the atoms held. Those are the states that were stable in r²SCAN or might become so, and the hybrid hasn't tested any other charge. The valence-band top is the perfect cell's highest level, moved by r²SCAN's step from its k-point to the true top, and the gap of 1.6 eV is HSE06's by our DFT code. These values leave out spin–orbit coupling, which narrows the ground state's gap by 0.11 eV.", "As the Fermi level rises through the gap, the defect's charge seems to go from +1 to −1. (+1/−1) isn't settled: at a charge of 0, the study in r²SCAN, with self-interaction taken out, traps its electron, and the hybrid binds it less than that study does, and by under 0.6 eV if at all, on a structure from that study. Whatever that state's energy, the charges +1 and −1 cross 0.95 eV above the valence-band top and 0.60 eV below the conduction-band bottom, so the donor level is at least that deep. The charge of −1 may not be stable at all, since the state at a charge of 0 may lie lower.", "Counting from the valence-band top, the study from r²SCAN+rVV10's energies, in the same gap, has (+1/−1) at 0.82 eV.", "At a charge of +1, it has 1 Te at 1.68 Å. At a charge of −1, it has 1 Te at 1.79 Å.", "These further numbers aren't settled. A state at a charge of 0 isn't counted, since a carrier is bound less than in r²SCAN with its self-interaction taken out. If it is counted, then by HSE06's own states, at +1, 0 and −1, the metastable (+1/0) lies 0.35 eV below the conduction-band bottom."], "on_the_method": {"known_error": "This sort of defect wasn't checked systematically, but donors' levels deeper than 0.1 eV were 0.3 eV from measured ones on average, and anion vacancies' 0.5 eV."}}, "run_times": {"this_property": ["Our DFT code, r²SCAN single point (14 atoms, 24 k-points): 16 s on 4 vCPUs (AMD EPYC).", "Our DFT code, r²SCAN single point (14 atoms, 90 k-points): 15 s on 16 vCPUs (AMD EPYC).", "Our DFT code, r²SCAN single point with band energies (14 atoms, 24 k-points, bands at 75 k-points): 16 s on 16 vCPUs (AMD EPYC).", "Our DFT code, r²SCAN single point with band energies (14 atoms, 24 k-points, bands at 22 k-points): 26 s on 4 vCPUs (AMD EPYC).", "Our DFT code, HSE06 single point with band energies (14 atoms, 36 k-points, bands at 3 k-points): 3.2 min on 32 vCPUs (AMD EPYC).", "Our DFT code, r²SCAN single point with band energies (14 atoms, 40 k-points, bands at 4 k-points): 19 s on 4 vCPUs (AMD EPYC).", "Our DFT code, r²SCAN DFPT Γ-point phonons, permittivity and Born charges with their ground state (14 atoms, 60 k-points, further k-points of its own for the field's response): 3.7 min on 16 vCPUs (AMD EPYC).", "pydefect, finite-size charge corrections, 17 runs: 2 to 4 s each on 4 vCPUs, summing to 44 s.", "Its runs, timed or not, include those on the perfect crystal, and the semilocal search for the defect's structures."]}}